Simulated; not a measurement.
{"subject": "A step of wet etching: the Si–Ge bond of SiH₃–GeH₃, attacked in water by water, helped by NH₃, with 3 further water molecules", "context": "The cluster is a free molecule that stands for one site of SiGe, with no lattice to hold it. The etchant is met in ammonia and the SC-1 clean. Clusters and etchants are crossed systematically, so this needn't be a workable etch, and one step's rate isn't a film's etch rate.", "cluster_smiles": "[SiH3:1][GeH3:2]", "etchant_smiles": "[OH2:3].N", "numbered_atoms": "1 is the centre, 2 leaves it, and 3 or an atom like it attacks. Protons on N, O, S and halogens are free to move, so the names are of the starting forms.", "total_charge": 0, "method": {"search": "A learned potential (OrbMol-v2), with a correction for the solvent that we fitted to DFT, searched at random for the complexes, intermediates and saddles, with protons passing directly or by way of the other molecules. It kept only paths on which the named etchant breaks the named bond, though a water may bind the centre too, and which leave the cluster's other bonds whole. So an attack by another of the molecules, on another bond or on a capping group may be faster. Most of that search ran on a quicker network that we taught to copy the potential, which then refined the lowest. All structures are closed shells, so no path by way of radicals, or of the solid's own electrons and holes, was searched.", "structures_and_vibrations": "B3LYP-D4 in PySCF, in a C-PCM continuum of water with SMD's radii (but at least 2 Å for metals), then converged the lowest candidates, followed each saddle downhill to both its ends by relaxations in short steps, and gave the vibrations, by differences of its forces. Its basis is def2-SVP on H to F, and def2-TZVP on heavier atoms without the main groups' f functions, with diffuse functions on N, chalcogens and halogens. Every structure, vibration and energy here is from DFT or beyond. ", "energies": "Final energies are single points by PySCF, in the def2-TZVPD basis with density fitting, in SMD's continuum of water at 25 °C, with SMD18's radii for Br and I and at least 2 Å for each metal. Elements past Kr have def2's scalar-relativistic core potentials, and there is no other relativity, no spin–orbit coupling and no counterpoise correction. The second continuum is C-PCM, with 1.2 times the van der Waals radii (1.32 Å for H, and at least 2.4 Å for metals) and no surface tensions. The values in a vacuum are on the same structures. There most ions with two or more negative charges don't bind their last electrons, which only the basis holds in. CCSD(T) is a composite estimate of its basis limit in a vacuum, with ωB97M-V's solvation energy added: Hartree–Fock in quadruple zeta, MP2's correlation extrapolated from triple and quadruple zeta (both by PySCF), and Psi4's DLPNO-CCSD(T) less its local MP2 in triple zeta, with its normal cut-offs, but for a tight one on pairs and looser ones on triples. The bases are jun-cc-pV(n+d)Z for H, B to F and Al to Cl, cc-pwCVnZ for the d block, and aug-cc-pwCVnZ less its highest diffuse shell for the heavier p block, with core potentials from Cu on. The d block's outer cores and the heavier p block's d shells are correlated, and other cores are frozen. On 14 small reactions of ours, the local approximation was 0.014 eV (0.6% of their mean size) from canonical CCSD(T) on average, and at most 0.04 eV (3%), and bound every complex a little too weakly.", "charges_and_bond_orders": "Charges, Wiberg's bond orders (both in intrinsic atomic orbitals) and frontier levels are ωB97M-V's in SMD. Atoms are numbered by their lines in that point's own structure, and angles are in degrees.", "free_energies": "A free energy adds to each method's energy the zero-point and thermal terms of a rigid rotor and harmonic oscillator, with Grimme's free-rotor entropy for soft modes, at 1 mol/L. Each state is the lowest arrangement that was found for it, with no symmetry number or entropy of conformers, so values are for one bond. Changes of conformer and of hydrogen bonds, the moves of protons away from an intermediate's centre or within the reactants' and products' complexes, and a metal's uptake of water are all taken to be fast.", "barriers_and_rates": "The barrier is the largest rise in free energy along the path, from the separate reactants, their complex, or any intermediate that is reached before that rise's top. B3LYP-D4, with estimated thermal terms, judges which minima off the path are so reached. But where such a minimum seemed deep enough to raise the barrier, and its way in lay within about 30 kJ/mol of that top, ωB97M-V at 25 °C settles it for all methods. Every method's barrier is along the path that is lowest by ωB97M-V, which needn't be its own lowest. Rates are Eyring's, with no tunnelling or recrossing. The continuum is that of pure water at 25 °C at every temperature, which is a rough stand-in for a hot or concentrated bath, and its own entropy is counted in the energy. Bringing molecules together costs a gas's entropy here, so a barrier from the separate reactants probably grows too fast with temperature, by roughly 15 kJ/mol in 100 K, and these rates give no reliable activation energy."}, "known_errors": "These calculations missed their check against measurements, in every method. On 31 measured rates of molecules in water, ωB97M-V's barriers are 13 kJ/mol (17%) off on average, which is over a hundredfold in rate. It orders 49 of 53 clearly different pairs of molecules' rates rightly, but its differences are about as far off as the measured ones are large. Against 19 etch rates of Si, Ge and their compounds, each taken as one site's barrier, it's 27 kJ/mol (30%) off, and orders only 16 of 21 clear pairs rightly, so it doesn't predict selectivities. Its 22 activation energies are 30 kJ/mol (51%) too low on average. No molecule tested an oxidation, fluoride's attack on Si, or any bond of Si or Ge but Si–O, and nothing tested HfO₂, ZrO₂, a low-k film or any III–V compound but AlN. For bonds of Ge, ωB97M-V rightly makes SiGe slower than Si in TMAH, but with a barrier 40 kJ/mol (46%) too high. That of Ge in H₂O₂ is 57 (83%) too high, which wrongly makes it slower than Si there, though it really etches far faster. Water's own path also runs in such a bath, so a barrier above water's doesn't mean that this etchant slows the step. In our own tests, three new searches in place of the one, with an earlier and less thorough way of following them up, moved 102 barriers by 4 kJ/mol (6%) on average, 13 of them by over 10, and by at most 26. Converging and vibrating the structures again in a triple-zeta basis on every atom moved 21 smaller cases' barriers by 1.2 kJ/mol (1.4%) on average, and by at most 4. The forces leave out the grid's response. Adding it, on a finer grid, moved 34 structures' free energies by 0.3 kJ/mol on average (0.4% of a typical barrier), and by at most 3.", "separate_reactants": {"about": "The zero of every level is the cluster alone at 1 mol/L, and the etchant together with its waters at 1 mol/L, each in the continuum.", "cluster": {"centre": "Si1", "centre's_charge": 0.43, "centre's_neighbours": [{"atoms": "Si1–Ge2", "group": "GeH₃, which leaves", "length_ang": 2.39, "bond_order": 1.01, "charge": 0.23}, {"atoms": "Si1–H3", "group": "H", "length_ang": 1.486, "bond_order": 0.96, "charge": -0.13, "angle_from_the_leaving_atom": 110}, {"atoms": "Si1–H4", "group": "H", "length_ang": 1.486, "bond_order": 0.96, "charge": -0.13, "angle_from_the_leaving_atom": 110}, {"atoms": "Si1–H5", "group": "H", "length_ang": 1.486, "bond_order": 0.96, "charge": -0.13, "angle_from_the_leaving_atom": 110}], "highest_filled_eV": -10.049, "lowest_empty_eV": 1.314}, "etchant_with_its_waters": {"molecules": "NH₃ + 4 H₂O", "highest_filled_eV": -10.638, "imaginary_modes_counted_as_real_per_cm": ["34i"]}}, "mechanism": "direct: no adduct of the new group was found to lie on the path", "lowest_path_found": [{"point": "the reactants' complex", "molecules": "GeSiH₆ + NH₃ + 4 H₂O", "free_energy_at_25_C_kJ_per_mol": {"ωB97M-V": 29.7, "PBE0-D3(BJ)": 27.2, "r²SCAN-D4": 29.8, "LC-ωPBE-D3(BJ)": 28.2, "ωB97M-V in C-PCM": 40.4}, "energy_without_thermal_terms_by_ωB97M-V_kJ_per_mol": -21.7, "centre": "Si1", "centre's_charge": 0.42, "centre's_neighbours": [{"atoms": "Si1–Ge2", "group": "GeH₃, which leaves", "length_ang": 2.389, "bond_order": 1.01, "charge": 0.23}, {"atoms": "Si1–H8", "group": "H", "length_ang": 1.482, "bond_order": 0.96, "charge": -0.13, "angle_from_the_leaving_atom": 111}, {"atoms": "Si1–H9", "group": "H", "length_ang": 1.486, "bond_order": 0.96, "charge": -0.13, "angle_from_the_leaving_atom": 110}, {"atoms": "Si1–H10", "group": "H", "length_ang": 1.487, "bond_order": 0.96, "charge": -0.13, "angle_from_the_leaving_atom": 110}], "imaginary_modes_counted_as_real_per_cm": ["72i", "30i"]}, {"point": "saddle 1", "what": "Between the two ends of its descents, Si1–O5 forms, Si1–Ge2 breaks and H20 moves from O5 to N4.", "unstable_mode_per_cm": "796i", "that_mode_mostly_changes": ["N4–H20", "O5–H20"], "free_energy_at_25_C_kJ_per_mol": {"ωB97M-V": 71.7, "PBE0-D3(BJ)": 66.0, "r²SCAN-D4": 64.2, "LC-ωPBE-D3(BJ)": 74.4, "ωB97M-V in C-PCM": 72.3}, "energy_without_thermal_terms_by_ωB97M-V_kJ_per_mol": 37.2, "centre": "Si1", "centre's_charge": 0.68, "centre's_neighbours": [{"atoms": "Si1–Ge2", "group": "GeH₃, which leaves", "length_ang": 2.551, "bond_order": 0.74, "charge": 0.01}, {"atoms": "Si1–O5", "group": "OH₂", "length_ang": 1.929, "bond_order": 0.36, "charge": -0.82, "hydrogen_bonds_accepted": 0, "angle_from_the_leaving_atom": 177}, {"atoms": "Si1–H8", "group": "H", "length_ang": 1.488, "bond_order": 0.9, "charge": -0.19, "angle_from_the_leaving_atom": 91}, {"atoms": "Si1–H9", "group": "H", "length_ang": 1.486, "bond_order": 0.9, "charge": -0.18, "angle_from_the_leaving_atom": 91}, {"atoms": "Si1–H10", "group": "H", "length_ang": 1.486, "bond_order": 0.91, "charge": -0.17, "angle_from_the_leaving_atom": 92}], "other_changing_bonds": [{"atoms": "N4–H20", "length_ang": 1.333, "bond_order": 0.4}, {"atoms": "O5–H20", "length_ang": 1.18, "bond_order": 0.46}], "other_imaginary_modes_counted_as_real_per_cm": ["28i"]}, {"point": "intermediate 1", "what": "an intermediate with the bond broken and a new group on the centre", "molecules": "SiH₄O + GeH₃⁻ + NH₄⁺ + 3 H₂O", "free_energy_at_25_C_kJ_per_mol": {"ωB97M-V": 43.7, "PBE0-D3(BJ)": 45.6, "r²SCAN-D4": 39.0, "LC-ωPBE-D3(BJ)": 61.4, "ωB97M-V in C-PCM": 47.3}, "energy_without_thermal_terms_by_ωB97M-V_kJ_per_mol": -13.9, "centre": "Si1", "centre's_charge": 1.02, "centre's_neighbours": [{"atoms": "Si1–Ge2", "group": "GeH₃, which leaves", "length_ang": 4.38, "bond_order": 0, "charge": -0.35}, {"atoms": "Si1–O6", "group": "OH", "length_ang": 1.664, "bond_order": 0.73, "charge": -0.88, "hydrogen_bonds_accepted": 2, "angle_from_the_leaving_atom": 39}, {"atoms": "Si1–H8", "group": "H", "length_ang": 1.484, "bond_order": 0.91, "charge": -0.18, "angle_from_the_leaving_atom": 90}, {"atoms": "Si1–H9", "group": "H", "length_ang": 1.484, "bond_order": 0.91, "charge": -0.18, "angle_from_the_leaving_atom": 89}, {"atoms": "Si1–H10", "group": "H", "length_ang": 1.48, "bond_order": 0.94, "charge": -0.16, "angle_from_the_leaving_atom": 145}]}, {"point": "saddle 2", "what": "Between the two ends of its descents, H19 moves from O5 to Ge2.", "unstable_mode_per_cm": "1292i", "that_mode_mostly_changes": ["O5–H19", "Ge2–H19"], "free_energy_at_25_C_kJ_per_mol": {"ωB97M-V": 50.2, "PBE0-D3(BJ)": 45.8, "r²SCAN-D4": 33.0, "LC-ωPBE-D3(BJ)": 59.3, "ωB97M-V in C-PCM": 51.2}, "energy_without_thermal_terms_by_ωB97M-V_kJ_per_mol": 5.4, "centre": "Si1", "centre's_charge": 1.01, "centre's_neighbours": [{"atoms": "Si1–Ge2", "group": "GeH₃, which leaves", "length_ang": 4.175, "bond_order": 0, "charge": -0.12}, {"atoms": "Si1–O5", "group": "OH", "length_ang": 1.639, "bond_order": 0.81, "charge": -0.96, "hydrogen_bonds_accepted": 2, "angle_from_the_leaving_atom": 40}, {"atoms": "Si1–H8", "group": "H", "length_ang": 1.49, "bond_order": 0.91, "charge": -0.19, "angle_from_the_leaving_atom": 71}, {"atoms": "Si1–H9", "group": "H", "length_ang": 1.489, "bond_order": 0.9, "charge": -0.2, "angle_from_the_leaving_atom": 125}, {"atoms": "Si1–H10", "group": "H", "length_ang": 1.489, "bond_order": 0.9, "charge": -0.2, "angle_from_the_leaving_atom": 126}], "other_changing_bonds": [{"atoms": "Ge2–H19", "length_ang": 1.847, "bond_order": 0.55}, {"atoms": "O5–H19", "length_ang": 1.248, "bond_order": 0.38}], "other_imaginary_modes_counted_as_real_per_cm": ["70i"]}, {"point": "the products' complex", "molecules": "SiH₃O⁻ + GeH₄ + NH₄⁺ + 3 H₂O", "free_energy_at_25_C_kJ_per_mol": {"ωB97M-V": -34.9, "PBE0-D3(BJ)": -26.3, "r²SCAN-D4": -39.0, "LC-ωPBE-D3(BJ)": -33.8, "ωB97M-V in C-PCM": -26.5}, "energy_without_thermal_terms_by_ωB97M-V_kJ_per_mol": -80.8, "centre": "Si1", "centre's_charge": 1.0, "centre's_neighbours": [{"atoms": "Si1–Ge2", "group": "GeH₄, which leaves", "length_ang": 4.252, "bond_order": 0, "charge": 0.39}, {"atoms": "Si1–O5", "group": "O", "length_ang": 1.613, "bond_order": 0.89, "charge": -1.04, "hydrogen_bonds_accepted": 3}, {"atoms": "Si1–H8", "group": "H", "length_ang": 1.496, "bond_order": 0.89, "charge": -0.21}, {"atoms": "Si1–H9", "group": "H", "length_ang": 1.496, "bond_order": 0.89, "charge": -0.21}, {"atoms": "Si1–H10", "group": "H", "length_ang": 1.495, "bond_order": 0.88, "charge": -0.21}]}], "barrier": {"at_25_C_kJ_per_mol": {"ωB97M-V": 71.7, "PBE0-D3(BJ)": 66.0, "r²SCAN-D4": 64.2, "LC-ωPBE-D3(BJ)": 74.4, "ωB97M-V in C-PCM": 72.3}, "range_over_the_methods_kJ_per_mol": 10.2, "that_range_as_percent_of_ωB97M-V's_barrier": 14, "by_ωB97M-V_it_runs": "from the separate reactants to saddle 1", "its_parts_by_ωB97M-V_kJ_per_mol": {"energy_in_a_vacuum": 38.1, "the_continuum": -1.0, "zero_point_energy": -7.2, "thermal_enthalpy": 4.2, "minus_T_times_entropy": 37.5}, "the_same_rise_by_the_structures'_B3LYP-D4_kJ_per_mol": 83.8}, "rates": [{"celsius": 25, "barrier_by_ωB97M-V_kJ_per_mol": 71.7, "log10_of_the_rate_per_second_with_1_mol_per_L_of_etchant": {"ωB97M-V": 0.2, "PBE0-D3(BJ)": 1.2, "r²SCAN-D4": 1.5, "LC-ωPBE-D3(BJ)": -0.2, "ωB97M-V in C-PCM": 0.1}, "log10_of_the_dilute_rate_constant_from_the_separate_reactants_by_ωB97M-V_L_per_mol_s": 0.2}, {"celsius": 80, "barrier_by_ωB97M-V_kJ_per_mol": 79.5, "log10_of_the_rate_per_second_with_1_mol_per_L_of_etchant": {"ωB97M-V": 1.1, "PBE0-D3(BJ)": 2.0, "r²SCAN-D4": 2.2, "LC-ωPBE-D3(BJ)": 0.7, "ωB97M-V in C-PCM": 1.0}}], "another_path": {"mechanism": "associative: the centre takes a new group, and the bond breaks afterwards", "points": ["the reactants' complex", {"point": "saddle 3", "what": "Between the two ends of its descents, Si1–O6 forms and H16 moves from O6 to N4.", "unstable_mode_per_cm": "137i", "that_mode_mostly_changes": ["Si1–O6"], "free_energy_at_25_C_kJ_per_mol": {"ωB97M-V": 80.2, "PBE0-D3(BJ)": 73.6, "r²SCAN-D4": 70.4, "LC-ωPBE-D3(BJ)": 77.3, "ωB97M-V in C-PCM": 79.2}, "energy_without_thermal_terms_by_ωB97M-V_kJ_per_mol": 22.4, "centre": "Si1", "centre's_charge": 0.49, "centre's_neighbours": [{"atoms": "Si1–Ge2", "group": "GeH₃, which leaves", "length_ang": 2.391, "bond_order": 0.98, "charge": 0.19}, {"atoms": "Si1–O6", "group": "OH", "length_ang": 2.296, "bond_order": 0.18, "charge": -0.89, "hydrogen_bonds_accepted": 2, "angle_from_the_leaving_atom": 83}, {"atoms": "Si1–H8", "group": "H", "length_ang": 1.53, "bond_order": 0.85, "charge": -0.24, "angle_from_the_leaving_atom": 98}, {"atoms": "Si1–H9", "group": "H", "length_ang": 1.485, "bond_order": 0.94, "charge": -0.15, "angle_from_the_leaving_atom": 119}, {"atoms": "Si1–H10", "group": "H", "length_ang": 1.486, "bond_order": 0.94, "charge": -0.16, "angle_from_the_leaving_atom": 118}], "other_changing_bonds": [{"atoms": "N4–H16", "length_ang": 1.114, "bond_order": 0.64}, {"atoms": "O6–H16", "length_ang": 1.485, "bond_order": 0.23}]}, {"point": "intermediate 2", "what": "an adduct", "molecules": "GeSiH₇O⁻ + NH₄⁺ + 3 H₂O", "free_energy_at_25_C_kJ_per_mol": {"ωB97M-V": 61.7, "PBE0-D3(BJ)": 57.3, "r²SCAN-D4": 54.6, "LC-ωPBE-D3(BJ)": 68.4, "ωB97M-V in C-PCM": 58.6}, "energy_without_thermal_terms_by_ωB97M-V_kJ_per_mol": 3.8, "centre": "Si1", "centre's_charge": 0.74, "centre's_neighbours": [{"atoms": "Si1–Ge2", "group": "GeH₃, which leaves", "length_ang": 2.629, "bond_order": 0.67, "charge": -0.06}, {"atoms": "Si1–O3", "group": "OH", "length_ang": 1.833, "bond_order": 0.44, "charge": -0.87, "hydrogen_bonds_accepted": 2, "angle_from_the_leaving_atom": 177}, {"atoms": "Si1–H8", "group": "H", "length_ang": 1.485, "bond_order": 0.89, "charge": -0.19, "angle_from_the_leaving_atom": 88}, {"atoms": "Si1–H9", "group": "H", "length_ang": 1.489, "bond_order": 0.9, "charge": -0.19, "angle_from_the_leaving_atom": 88}, {"atoms": "Si1–H10", "group": "H", "length_ang": 1.489, "bond_order": 0.9, "charge": -0.19, "angle_from_the_leaving_atom": 87}]}, {"point": "saddle 4", "what": "Between the two ends of its descents, Si1–Ge2 breaks.", "unstable_mode_per_cm": "77i", "that_mode_mostly_changes": ["Si1–Ge2"], "free_energy_at_25_C_kJ_per_mol": {"ωB97M-V": 60.9, "PBE0-D3(BJ)": 64.9, "r²SCAN-D4": 62.2, "LC-ωPBE-D3(BJ)": 77.9, "ωB97M-V in C-PCM": 64.4}, "energy_without_thermal_terms_by_ωB97M-V_kJ_per_mol": 6.6, "note": "By ωB97M-V, with the thermal terms, it lies under a neighbouring minimum, and so is no barrier from that side.", "centre": "Si1", "centre's_charge": 0.9, "centre's_neighbours": [{"atoms": "Si1–Ge2", "group": "GeH₃, which leaves", "length_ang": 3.112, "bond_order": 0.3, "charge": -0.33}, {"atoms": "Si1–O3", "group": "OH", "length_ang": 1.727, "bond_order": 0.59, "charge": -0.87, "hydrogen_bonds_accepted": 2, "angle_from_the_leaving_atom": 167}, {"atoms": "Si1–H8", "group": "H", "length_ang": 1.472, "bond_order": 0.92, "charge": -0.17, "angle_from_the_leaving_atom": 70}, {"atoms": "Si1–H9", "group": "H", "length_ang": 1.476, "bond_order": 0.92, "charge": -0.17, "angle_from_the_leaving_atom": 85}, {"atoms": "Si1–H10", "group": "H", "length_ang": 1.477, "bond_order": 0.91, "charge": -0.17, "angle_from_the_leaving_atom": 78}], "other_imaginary_modes_counted_as_real_per_cm": ["25i"]}, "intermediate 1", "saddle 2", "the products' complex"], "barrier_at_25_C_kJ_per_mol": {"ωB97M-V": 80.2, "PBE0-D3(BJ)": 73.6, "r²SCAN-D4": 70.4, "LC-ωPBE-D3(BJ)": 77.9, "ωB97M-V in C-PCM": 79.2}}, "net_reaction": {"about": "That bond's reaction with the neutral reagent, between separate molecules in the continuum with no explicit water, each at 1 mol/L but for water, which is pure. Against eight measured equilibria, ωB97M-V's net reactions are 28 kJ/mol (109%) too favourable for the four in which HF replaces a borate's OH, and 6 (47%) off on average for the rest.", "smiles": "O + [SiH3][GeH3] >> O[SiH3] + [GeH4]", "free_energy_at_25_C_kJ_per_mol": {"ωB97M-V": -68.0, "PBE0-D3(BJ)": -51.5, "r²SCAN-D4": -63.0, "LC-ωPBE-D3(BJ)": -59.4, "CCSD(T)": -63.8, "ωB97M-V in C-PCM": -72.0}, "energy_without_thermal_terms_by_ωB97M-V_kJ_per_mol": -53.3}, "starts_in_the_search": 10347, "series": ["Si–GeH₃, with H or GeH₃ on the centre, in which what changes is the number of GeH₃ groups on the centre", "Si–GeH₃, with H or OH on the centre, in which what changes is the number of OH groups on the centre", "Si–GeH₃, with H or F on the centre, in which what changes is the number of F groups on the centre", "MH₃–M′H₃, in which what changes is the elements M and M′", "SiH₃–GeH₃ with each etchant"], "structures_ang": {"the separate cluster": ["Si -0.064 -1.006 -0.659", "Ge 0.063 0.990 0.649", "H -1.444 -1.201 -1.174", "H 0.865 -0.924 -1.816", "H 0.305 -2.189 0.162", "H -0.323 2.220 -0.197", "H 1.495 1.201 1.182", "H -0.896 0.911 1.854"], "the reactants' complex": ["Si -1.267 1.757 0.242", "Ge -0.974 1.646 -2.126", "O 2.189 1.256 2.237", "N -1.693 -2.082 -0.908", "O 0.789 -2.002 0.175", "O 2.315 0.216 -0.296", "O 0.865 -1.180 2.863", "H -1.094 0.422 0.862", "H -0.281 2.694 0.842", "H -2.634 2.251 0.554", "H -1.955 0.633 -2.753", "H -1.232 3.026 -2.767", "H 0.459 1.212 -2.498", "H 0.803 -1.529 1.946", "H 2.236 0.981 1.288", "H -0.135 -2.051 -0.247", "H -1.783 -1.471 -1.723", "H -1.989 -3.015 -1.204", "H 1.581 2.011 2.248", "H 1.223 -2.842 -0.040", "H 1.914 0.723 -1.019", "H 1.747 -0.590 -0.201", "H -2.382 -1.758 -0.225", "H 1.301 -0.308 2.748"], "saddle 1": ["Si -0.164 -1.229 -0.430", "Ge -1.054 -1.107 -2.818", "O -2.173 2.154 -1.174", "N 0.016 0.872 2.604", "O 0.423 -1.298 1.406", "O 0.144 2.746 0.241", "O 3.117 -1.983 1.665", "H 0.884 -0.223 -0.752", "H -1.481 -0.791 0.102", "H 0.170 -2.670 -0.569", "H -2.231 -2.065 -3.227", "H -0.050 -1.331 -4.006", "H -1.672 0.287 -3.231", "H -2.013 1.502 -1.881", "H -2.522 2.933 -1.635", "H -0.896 0.887 3.066", "H 0.724 1.093 3.309", "H 0.028 1.617 1.890", "H 1.373 -1.546 1.505", "H 0.250 -0.293 1.999", "H -0.660 2.530 -0.287", "H 0.870 2.319 -0.238", "H 3.264 -2.914 1.435", "H 3.654 -1.489 1.025"], "intermediate 1": ["Si -3.109 -0.015 -0.832", "Ge 0.984 0.722 -2.209", "O 2.342 -1.572 0.349", "N -0.332 1.120 1.993", "O 2.348 1.043 1.208", "O -1.533 -0.093 -0.304", "O -0.265 -2.228 0.965", "H -3.327 -0.930 -1.979", "H -3.457 1.367 -1.245", "H -3.951 -0.428 0.312", "H 1.186 1.216 -3.713", "H 1.962 1.815 -1.565", "H 2.106 -0.422 -2.285", "H 2.326 -1.365 -0.603", "H 1.416 -1.851 0.553", "H 0.691 1.130 1.739", "H -0.655 2.075 2.181", "H -0.475 0.548 2.832", "H 2.345 1.509 0.353", "H 2.407 0.088 0.949", "H -0.871 0.714 1.199", "H -0.804 0.176 -0.967", "H -0.544 -3.073 0.582", "H -0.790 -1.546 0.489"], "saddle 2": ["Si 0.553 2.447 1.819", "Ge 1.133 -1.661 1.345", "O -1.965 -1.976 -0.802", "N 0.653 1.070 -1.904", "O 0.158 1.223 0.802", "O 0.290 -1.687 -2.338", "O -2.335 0.624 -0.037", "H 1.410 1.943 2.928", "H -0.661 3.065 2.420", "H 1.302 3.521 1.109", "H 0.001 -2.749 1.517", "H 1.964 -2.332 0.182", "H 2.048 -2.029 2.575", "H -2.133 -1.048 -0.494", "H -1.637 -2.437 -0.013", "H 0.542 0.049 -2.124", "H 1.595 1.380 -2.162", "H -0.033 1.614 -2.438", "H 0.573 0.077 1.066", "H 0.495 1.213 -0.871", "H 0.993 -2.091 -1.804", "H -0.534 -1.833 -1.804", "H -1.452 0.891 0.333", "H -2.961 0.724 0.695"], "the products' complex": ["Si -0.556 2.173 -1.386", "Ge 2.059 1.047 1.772", "O -1.551 -0.222 1.399", "N 0.952 -1.366 -1.064", "O -0.774 0.631 -0.965", "O -2.581 -0.961 -2.103", "O -0.258 -2.626 1.210", "H -1.625 2.667 -2.310", "H 0.743 2.397 -2.092", "H -0.560 3.098 -0.211", "H 0.778 1.698 2.320", "H 1.948 -0.482 1.879", "H 3.269 1.531 2.594", "H -1.259 0.167 0.518", "H -0.742 -1.776 1.373", "H 0.649 -1.961 -0.264", "H 1.926 -1.081 -0.929", "H 2.250 1.447 0.300", "H 0.876 -1.895 -1.938", "H -1.116 0.329 2.068", "H -1.924 -0.338 -1.678", "H -3.148 -1.253 -1.375", "H 0.339 -2.723 1.967", "H 0.304 -0.502 -1.085"], "saddle 3": ["Si 2.653 0.018 -0.885", "Ge 0.600 -0.194 -2.093", "O -2.709 1.127 -0.376", "N -0.009 -1.710 1.490", "O -0.482 2.380 0.490", "O 1.237 0.481 0.861", "O -2.804 -1.151 1.137", "H 3.617 -0.273 -2.037", "H 3.135 1.378 -0.533", "H 3.044 -1.093 0.019", "H 0.805 -0.954 -3.428", "H 0.013 1.187 -2.472", "H -0.509 -0.945 -1.324", "H -1.882 1.605 -0.092", "H -2.519 0.830 -1.280", "H 0.542 -0.774 1.246", "H 0.205 -2.013 2.444", "H -1.035 -1.548 1.403", "H 0.222 1.650 0.627", "H 0.266 -2.456 0.844", "H -0.118 2.960 -0.195", "H 1.814 0.742 1.595", "H -2.804 -0.312 0.608", "H -3.283 -0.936 1.951"], "intermediate 2": ["Si -0.275 1.597 0.810", "Ge 1.757 2.522 2.199", "O -1.636 0.870 -0.179", "N 0.548 -2.488 0.282", "O -2.118 -1.672 0.544", "O 1.306 -1.390 -2.182", "O -0.902 0.129 -2.651", "H 0.600 0.467 0.405", "H -0.265 2.877 0.049", "H -1.039 1.550 2.088", "H 3.109 2.840 1.443", "H 2.327 1.617 3.365", "H 1.580 3.879 2.991", "H -0.721 0.932 -3.163", "H -2.447 1.402 -0.180", "H -2.691 -2.076 -0.124", "H 1.095 -2.057 1.034", "H 0.667 -3.505 0.323", "H -1.196 0.451 -1.754", "H -2.013 -0.720 0.261", "H 1.380 -2.031 -2.905", "H 0.882 -2.125 -0.647", "H -0.467 -2.239 0.401", "H 0.520 -0.827 -2.411"], "saddle 4": ["Si -0.661 1.676 0.593", "Ge 1.905 2.322 2.230", "O -1.900 0.982 -0.390", "N 0.667 -2.058 0.584", "O -2.132 -1.688 0.396", "O 1.384 -1.203 -1.982", "O -1.021 -0.134 -2.754", "H 0.463 0.854 0.117", "H -0.635 3.104 0.219", "H -1.113 1.419 1.976", "H 3.262 2.528 1.400", "H 2.264 0.825 2.688", "H 2.461 3.009 3.569", "H -0.927 0.568 -3.415", "H -2.765 1.423 -0.401", "H -2.484 -2.230 -0.326", "H 1.067 -1.440 1.299", "H 0.941 -3.025 0.787", "H -1.384 0.314 -1.954", "H -2.162 -0.762 0.059", "H 1.596 -1.918 -2.600", "H 1.019 -1.775 -0.366", "H -0.378 -1.974 0.585", "H 0.533 -0.817 -2.314"]}, "run_times": ["search by a learned potential (OrbMol-v2) plus a model of solvation (24 atoms): 488 s on 32 vCPUs (AMD EPYC).", "convergence of saddles, with the descents to their ends, by B3LYP-D4 in C-PCM water, in PySCF, 4 runs (24 atoms): 388 to 1,154 s each on 8 vCPUs (AMD EPYC, Intel Xeon).", "relaxation of the lowest candidates by B3LYP-D4 in C-PCM water, in PySCF, 6 runs (24 atoms): 70 to 881 s each on 8 vCPUs (AMD EPYC, Intel Xeon).", "vibrations by B3LYP-D4 in C-PCM water, in PySCF, 8 runs (24 atoms): 336 to 554 s each on 16 vCPUs (AMD EPYC, Intel Xeon).", "search by a learned potential (OrbMol-v2) plus a model of solvation, 4 runs (3 to 8 atoms): 10 to 20 s each on 4 vCPUs (AMD EPYC).", "relaxation of the lowest candidates by B3LYP-D4 in C-PCM water, in PySCF, 5 runs (3 to 16 atoms): 14 to 155 s each on 4 vCPUs (AMD EPYC).", "vibrations by B3LYP-D4 in C-PCM water, in PySCF, 5 runs (3 to 16 atoms): 7 to 267 s each on 4 vCPUs (AMD EPYC).", "search by a learned potential (OrbMol-v2) plus a model of solvation (16 atoms): 433 s on 16 vCPUs (AMD EPYC).", "def2-TZVPD single points in PySCF, in four functionals in SMD water, and in ωB97M-V also in C-PCM and a vacuum, 13 runs (3 to 24 atoms): 18 to 786 s each on 4 vCPUs (AMD EPYC, Intel Xeon)."]}